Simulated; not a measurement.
{"formula": "Ni2CoV3(PO4)6", "space_group": "P1", "property": "relaxed structure and formation energy", "method": {"name": "r²SCAN+U (U = 2.4 eV on Ni, 2.3 eV on Co and 1 eV on V)", "program": "dft", "known_error": "On oxides and halides with a U in our tests, it missed measured formation enthalpies by 0.03 eV per atom and volumes by 1% on average. Its competing phases and elements may have used any of our builds. Put on one zero, their energies agreed within 0.13 meV per atom in nine of ten, but about one magnetic run in fifty ended in another state."}, "notes": ["A learned potential took the relaxation's first steps, and DFT finished it. No distortion of lower symmetry was looked for, except any that an order of spins or orbitals brings, so the crystal may be unstable against one.", "The hull is built from a list of measured and predicted phases of these elements, in the same method. Most of those were relaxed by a learned potential and then loosely by DFT, which in a few left the potential's cell as it was.", "The energies of the metals with a U, and of O₂, F₂ and Cl₂, each have a shift that is fitted to measured formation enthalpies.", "A label such as Ni1 counts that element's sites, in the structure's order.", "The formation energy is relative to Ni's fitted energy, Co's fitted energy, V's fitted energy, black P (measured enthalpies usually start from red P or else from white P, which lies higher) and O₂'s fitted energy.", "In our tests on oxides, the gap in r²SCAN with a U missed measured ones by 0.5 eV on average, and was about as often too wide as too narrow.", "r²SCAN+U can choose the wrong magnetic order, or give one to a crystal that really has none.", "With a U, an order of the d orbitals can distort a crystal far more than it really does."], "caution": "Some of these results are doubtful; see the notes after them.", "values": {"formation_energy_eV_per_atom": -2.281, "energy_above_hull_meV_per_atom": 37, "band_gap_eV": 0.58, "gap_is_direct": false, "least_direct_gap_eV": 0.62, "density_g_per_cm3": 3.53, "volume_Å3_per_atom": 11.74, "magnetic_order": "ferrimagnetic", "kind_of_order_is_decided_in_this_method": false, "net_moment_μB_per_formula_unit": 4.0, "dimensions_of_bonding": 3, "is_polar": true, "nearest_neighbours_Å": {"P–O": 1.48, "V–O": 1.84, "Co–O": 1.97, "Ni–O": 2.08}, "neighbours": {"Ni1": "6 O (1 at 2.08, 2 at 2.09 and 3 at 2.12 Å) [NiO₆ octahedron, angles 73 to 104°]", "Ni2": "6 O (3 at 2.13, 2 at 2.15 and 1 at 2.16 Å)", "Co": "6 O at 1.97 to 2.11 Å [CoO₆ octahedron, angles 79 to 101°]", "V1 and V3": "6 O at 1.85 to 2.02 Å [VO₆ octahedron, angles 78 to 99°]", "V2": "6 O (3 at 1.84, 2 at 1.96 and 1 at 1.97 Å) [VO₆ octahedron, angles 81 to 98°]", "P1, P2, P3, P4, P5 and P6": "4 O at 1.48 to 1.56 Å", "O1, O16 and O20": "1 P at 1.48 Å and 1 Co at 1.97 to 1.99 Å (P–O–Co 148 to 150°)", "O2, O6, O7, O10, O11, O14, O15, O19 and O22": "1 P at 1.55 to 1.56 Å, 1 V at 1.96 to 2.02 Å and 1 Ni at 2.12 to 2.16 Å", "O3, O18 and O23": "1 P at 1.51 Å, 1 Ni at 2.08 to 2.09 Å and 1 Co at 2.10 to 2.11 Å", "O4, O5, O8, O9, O12, O13, O17, O21 and O24": "1 P at 1.53 to 1.55 Å and 1 V at 1.84 to 1.87 Å (P–O–V 153 to 155°)"}, "shortest_distances_of_other_pairs_Å": {"Ni–Co": 2.8, "Ni–V": 2.87}, "lowest_mixture_of_other_formulas": [{"formula": "Ni(VO)2(PO4)2", "space_group": "P2_1/c", "share_of_atoms": 0.417, "formation_energy_eV_per_atom": -2.372, "structure_is_from": "the Materials Project"}, {"formula": "VP2O7", "space_group": "P-1", "share_of_atoms": 0.278, "formation_energy_eV_per_atom": -2.462, "structure_is_from": "Alexandria"}, {"formula": "Co2P2O7", "space_group": "P2_1/c", "share_of_atoms": 0.153, "formation_energy_eV_per_atom": -2.133, "structure_is_from": "the Materials Project"}, {"formula": "Ni2P2O7", "space_group": "P2_1/c", "share_of_atoms": 0.153, "formation_energy_eV_per_atom": -2.1, "structure_is_from": "the Materials Project"}], "energy_above_that_mixture_meV_per_atom": 37}, "structure": {"cell": {"a": 8.324, "b": 8.331, "c": 8.331, "alpha": 61.52, "beta": 61.56, "gamma": 61.49}, "sites": [["Ni", "1a", 0, 0, 0], ["Ni", "1a", 0.4988, 0.4998, 0.5005], ["Co", "1a", 0.858, 0.8622, 0.8628], ["V", "1a", 0.1429, 0.1434, 0.1429], ["V", "1a", 0.3565, 0.3569, 0.3582], ["V", "1a", 0.6447, 0.6456, 0.6447], ["P", "1a", 0.0467, 0.4572, 0.7543], ["P", "1a", 0.2531, 0.9576, 0.5434], ["P", "1a", 0.4565, 0.7532, 0.0481], ["P", "1a", 0.5424, 0.2553, 0.9577], ["P", "1a", 0.7541, 0.0462, 0.4562], ["P", "1a", 0.9562, 0.5428, 0.2551], ["O", "1a", 0.0206, 0.6112, 0.8143], ["O", "1a", 0.0571, 0.2568, 0.9154], ["O", "1a", 0.0968, 0.96, 0.736], ["O", "1a", 0.1105, 0.4829, 0.3416], ["O", "1a", 0.186, 0.9985, 0.3804], ["O", "1a", 0.2464, 0.4276, 0.5919], ["O", "1a", 0.2566, 0.9149, 0.0572], ["O", "1a", 0.3404, 0.1112, 0.4836], ["O", "1a", 0.3808, 0.1869, 0.9975], ["O", "1a", 0.4133, 0.7575, 0.5577], ["O", "1a", 0.4274, 0.5907, 0.2474], ["O", "1a", 0.4822, 0.3414, 0.1121], ["O", "1a", 0.5001, 0.6891, 0.8809], ["O", "1a", 0.556, 0.4157, 0.7579], ["O", "1a", 0.591, 0.2454, 0.4291], ["O", "1a", 0.6096, 0.8137, 0.024], ["O", "1a", 0.6888, 0.8798, 0.4986], ["O", "1a", 0.7362, 0.1, 0.9586], ["O", "1a", 0.7564, 0.5563, 0.4157], ["O", "1a", 0.8159, 0.0178, 0.6101], ["O", "1a", 0.8802, 0.4995, 0.6895], ["O", "1a", 0.9148, 0.0567, 0.2562], ["O", "1a", 0.9566, 0.7368, 0.1002], ["O", "1a", 0.9967, 0.3813, 0.1865]], "relaxed_in": "r²SCAN+U (U = 2.4 eV on Ni, 2.3 eV on Co and 1 eV on V)", "before_relaxation": {"source": "a calculated one from the Materials Project", "space_group": "R3", "cell": {"a": 8.608, "c": 20.494}, "sites": [["Ni", "3a", 0, 0, 0], ["Ni", "3a", 0, 0, 0.4987], ["Co", "3a", 0, 0, 0.141], ["V", "3a", 0, 0, 0.3556], ["V", "3a", 0, 0, 0.6412], ["V", "3a", 0, 0, 0.8565], ["P", "9b", 0.0015, 0.7061, 0.7482], ["P", "9b", 0.0408, 0.3741, 0.9138], ["O", "9b", 0.003, 0.8071, 0.8102], ["O", "9b", 0.0048, 0.1951, 0.3099], ["O", "9b", 0.0169, 0.8353, 0.4223], ["O", "9b", 0.0185, 0.1831, 0.9228], ["O", "9b", 0.1364, 0.467, 0.8518], ["O", "9b", 0.1455, 0.6755, 0.3532], ["O", "9b", 0.1682, 0.6862, 0.7388], ["O", "9b", 0.1687, 0.4856, 0.2417]]}}, "notes_on_the_results": {"notes": ["The crystal's structure is within 0.1 Å of space group R3.", "The crystal's relaxation began in space group R3 with 36 atoms in the primitive cell, and didn't keep that symmetry.", "Through its 6 O, Ni1 shares faces with 1 Co and 1 V, and corners with 6 P. Through its 6 O, Ni2 shares faces with 2 V, and corners with 6 P. Through its 6 O, Co shares a face with 1 Ni, and corners with 6 P. Through its 6 O, each V shares a face with 1 Ni, and corners with 6 P. Through its 4 O, each P shares corners with 2 Ni, 1 Co and 3 V.", "No other structure of this formula was found to lie lower.", "The magnetic order is undecided, since the lowest states are too close to rank with confidence.", "Occupations of the d shells' natural orbitals, out of 1 for each spin, with U = 2.3 eV on Co and 2.4 eV on Ni and 1 eV on V: Ni1, majority 1.00 × 3, 0.99 × 2 and minority 1.00 × 2, 0.99, 0.11 × 2; Ni2, majority 1.00 × 5 and minority 1.00 × 2, 0.99, 0.11 × 2; Co, majority 1.00 × 3, 0.99 × 2 and minority 0.99, 0.98, 0.11, 0.10, 0.04; V3, majority 0.99, 0.30 × 2, 0.24, 0.23 and minority 0.27 × 2, 0.18 × 2, 0.11. Other sites are left out.", "The electrons with a U may settle in several states, and this is the lowest that a search found in this cell. The orbitals with a U have less symmetry than the starting structure, and the atoms were free to follow.", "The band gap is indirect, from a point near k = (0.29, 0.62, 0.48) to Γ. Both edges of the gap belong to the minority spin. The least direct gap within one spin lies at Γ. Here k is in the reciprocal axes of the conventional cell."]}, "run_times": {"relaxation_and_ground_state": ["The learned potential PET-OMat, first guess at the structure, which DFT may not use (36 atoms): 12 s on 4 vCPUs (AMD EPYC).", "r²SCAN+U single point, 2 runs (36 atoms, 3×3×3 k-mesh, spin-polarised): 2.9 to 13 min each on 4 vCPUs (Intel Xeon).", "r²SCAN+U search for the lowest filling of the orbitals, 3 runs (36 atoms, spin-polarised, light settings): from 84 s (8 k-points) to 19 min (9 k-points) on 4 vCPUs, summing to 36 min.", "r²SCAN+U single point, 4 runs (36 atoms, 3×3×3 k-mesh, spin-polarised): 60 s to 4.3 min each on 4 vCPUs (Intel Xeon), summing to 12 min.", "r²SCAN+U single point (36 atoms, 3×3×3 k-mesh, spin-polarised): 6 s on one H100 GPU.", "r²SCAN+U single point, 2 runs (spin-polarised): 3.5 min (36 atoms, 192 k-points) and 4.4 min (72 atoms, 72 k-points) on 16 vCPUs.", "r²SCAN+U relaxation, 2 runs (36 atoms, spin-polarised): 10 s (144 k-points, 2 steps) and 13 s (50 k-points, 11 steps) on one H100 GPU.", "r²SCAN+U relaxation, 4 runs (spin-polarised): from 1.8 min (72 atoms, 24 k-points, 8 steps) to 3.8 min (36 atoms, 48 k-points, 11 steps) on 16 vCPUs (AMD EPYC), summing to 11 min.", "r²SCAN+U single point, 73 runs: from 24 s (36 atoms, 3×3×3 k-mesh, spin-polarised, light settings) to 3.3 min (72 atoms, 72 k-points, spin-polarised) on 16 vCPUs (AMD EPYC), summing to 64 min.", "r²SCAN+U relaxation, 3 runs (spin-polarised): from 3.1 min (36 atoms, 48 k-points, 9 steps) to 4.2 min (72 atoms, 24 k-points, 8 steps) on 16 vCPUs (AMD EPYC), summing to 11 min.", "r²SCAN+U single point with band energies, 2 runs (36 atoms, 144 k-points, spin-polarised): 2.7 min (bands at 83 k-points) and 4.6 min (bands at 230 k-points) on 16 vCPUs (AMD EPYC).", "Together these used 31 vCPU-hours and 28 s of an H100."]}}